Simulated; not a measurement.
{"formula": "Sc6BBi2", "space_group": "Fm-3m", "property": "relaxed structure and formation energy", "method": {"name": "r²SCAN", "program": "dft", "known_error": "On compounds other than oxides and halides in our tests, it missed measured formation enthalpies by 0.06 eV per atom and volumes by 1.6% on average. Its competing phases and elements may have used any of our builds. Put on one zero, their energies agreed within 0.13 meV per atom in nine of ten, but about one magnetic run in fifty ended in another state."}, "notes": ["A learned potential took the relaxation's first steps, and DFT finished it. No distortion of lower symmetry was looked for, except any that an order of spins or orbitals brings, so the crystal may be unstable against one.", "The values with spin–orbit coupling rest on a further run, with no atom moved and the spins started along c. All the others leave it out. In our tests on four compounds of Pb, formation energies lay 0.12 eV per atom below measured enthalpies on average without the coupling, and 0.03 below with it.", "The hull is built from a list of measured and predicted phases of these elements, in the same method. Most of those were relaxed by a learned potential and then loosely by DFT, which in a few left the potential's cell as it was.", "In our tests the cohesive energies of 22 transition metals missed by 0.4 eV per atom on average, and a compound carries its elements' errors in proportion.", "Without spin–orbit coupling, which lowers free atoms of Tl, Pb, Bi and Po, the cohesive energy is too high.", "The states at the Fermi level are averaged over about 0.1 eV.", "Our list of phases has no other structure of this formula, so none was compared.", "r²SCAN can give a metal moments that are too large, or that the real one lacks, and can choose the wrong order."], "structure": {"cell": {"a": 9.262}, "sites": [["Sc", "24e", 0.2516, 0, 0], ["B", "4a", 0, 0, 0], ["Bi", "8c", 0.25, 0.25, 0.25]], "relaxed_in": "r²SCAN", "before_relaxation": {"source": "a calculated one from the Alexandria database", "space_group": "Fm-3m", "cell": {"a": 9.273}, "sites": [["Sc", "24e", 0.2487, 0, 0], ["B", "4a", 0, 0, 0], ["Bi", "8c", 0.25, 0.25, 0.25]]}}, "values": {"formation_energy_eV_per_atom": -0.515, "energy_above_hull_meV_per_atom": 76, "cohesive_energy_eV_per_atom": 4.4, "band_gap_eV": 0.0, "states_at_fermi_level_per_eV_per_atom": 0.65, "unenhanced_sommerfeld_coefficient_mJ_per_K2_per_mol_of_atoms": 1.54, "density_g_per_cm3": 5.84, "volume_Å3_per_atom": 22.07, "magnetic_order": "ferromagnetic", "kind_of_order_is_decided_in_this_method": true, "net_moment_μB_per_formula_unit": 4.34, "formation_energy_with_spin_orbit_eV_per_atom": -0.487, "band_gap_with_spin_orbit_eV": 0.0, "states_at_fermi_level_with_spin_orbit_per_eV_per_atom": 0.64, "dimensions_of_bonding": 3, "is_polar": false, "nearest_neighbours_Å": {"Sc–B": 2.33, "Sc–Bi": 3.27}, "neighbours": {"Sc": "1 B at 2.33 Å, 8 Sc (4 at 3.25 and 4 at 3.30 Å) and 4 Bi at 3.27 Å", "B": "6 Sc at 2.33 Å [BSc₆ octahedron]", "Bi": "12 Sc at 3.27 Å [cuboctahedron]"}, "lowest_mixture_of_other_formulas": [{"formula": "Sc2Bi", "space_group": "P4/nmm", "share_of_atoms": 0.667, "formation_energy_eV_per_atom": -0.66, "structure_is_by_analogy": true}, {"formula": "ScB2", "space_group": "P6/mmm", "share_of_atoms": 0.167, "formation_energy_eV_per_atom": -0.903, "structure_is_from": "the Materials Project"}, {"formula": "Sc", "share_of_atoms": 0.167}], "energy_above_that_mixture_meV_per_atom": 76}, "notes_on_the_results": {"notes": ["The formation energy is relative to hcp Sc (ferromagnetic in r²SCAN, unlike the real metal; the moments lower that metal by about 40 meV per Sc atom), α-rhombohedral B and rhombohedral Bi."]}, "run_times": {"relaxation_and_ground_state": ["The learned potential PET-MAD, first guess at the structure, which DFT may not use (9 atoms): 14 s on 4 vCPUs (AMD EPYC).", "r²SCAN single point, 7 runs (9 atoms): from 7 s (6×6×6 k-mesh, light settings) to 21 s (6×6×6 k-mesh, spin-polarised, light settings) on 4 vCPUs (AMD EPYC), summing to 94 s.", "r²SCAN single point, 6 runs (18 atoms, spin-polarised): from 10 s (108 k-points, light settings) to 25 s (216 k-points) on 16 vCPUs (AMD EPYC), summing to 85 s.", "r²SCAN relaxation, 2 runs (spin-polarised): 10 s (9 atoms, 6×6×6 k-mesh, 4 steps) and 20 s (18 atoms, 96 k-points, 5 steps) on 16 vCPUs (AMD EPYC).", "r²SCAN relaxation (9 atoms, 6×6×6 k-mesh, 4 steps): 11 s on 4 vCPUs (AMD EPYC).", "r²SCAN single point (9 atoms, 6×6×6 k-mesh, spin-polarised, light settings): 99 s on 4 vCPUs (AMD EPYC).", "r²SCAN single point with band energies (9 atoms, 432 k-points, bands at 45 k-points, spin-polarised): 10 s on 16 vCPUs (AMD EPYC).", "r²SCAN single point with density of states (9 atoms, 5×5×5 k-mesh, 10×10×10 k-mesh for the density of states, spin-polarised): 17 s on 4 vCPUs (AMD EPYC).", "r²SCAN+SOC single point with density of states (9 atoms, 5×5×5 k-mesh, 10×10×10 k-mesh for the density of states): 28 s on 16 vCPUs (AMD EPYC).", "Together these used 56 vCPU-minutes."]}}